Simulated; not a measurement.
{"formula": "SiO2", "space_group": "P2_1/c", "property": "lattice thermal conductivity", "of": {"temperature_K": 600}, "method": {"name": "the phonons' Boltzmann equation with three-phonon, four-phonon and isotope scattering, and wave-like tunnelling between branches, on forces from r²SCAN", "program": "The DFT code, phono3py 4.13 and FourPhonon 1.3, with our own scripts for the force constants", "known_error": "In our tests near 300 K, some in PBEsol, crystals that were too anharmonic for this method or had imaginary modes came out at 0.3 to 4 times the measured value."}, "notes": ["An element's sites are numbered in the order in which the structure lists them.", "Wavevectors q are in the reciprocal axes of the conventional cell.", "The remaining notes are on the crystal's structure and ground state.", "The gap in r²SCAN is typically 20 to 30% too narrow, by our tests."], "caution": "Some of these results are doubtful; see the notes after them.", "values": {"conductivity_W_per_m_K": null}, "structure": {"cell": {"a": 8.524, "b": 4.939, "c": 9.796, "beta": 124.09}, "sites": [["Si", "4e", 0.1241, 0.107, 0.2876], ["Si", "4e", 0.374, 0.2414, 0.6628], ["O", "4e", 0.057, 0.7041, 0.768], ["O", "4e", 0.1988, 0.1602, 0.1708], ["O", "4e", 0.2959, 0.164, 0.4754], ["O", "4e", 0.4723, 0.5197, 0.2796]], "relaxed_in": "r²SCAN", "starting_structure": "a calculated one from the Materials Project"}, "ground_state": {"method": "r²SCAN", "program": "dft", "energy_above_hull_meV_per_atom": 8, "magnetic_order": "none"}, "notes_on_the_results": {"notes": ["The conductivity isn't settled, since the calculation gives its phonons a mean width of 14.0% of their frequencies, which is too wide for the method, whose limit is 8%. That width may be the method's error, since the crystal has stiff bonds, with phonons up to 1253 cm⁻¹, and where such bonds swing, as in a molecular ion, this method can overstate four-phonon scattering. Without four-phonon scattering, whose calculated rates are unsure once they are so high, the mean width would be 4.7%. The fitted force constants give no imaginary phonon.", "The solution itself came to 2.31 W/(m K), as a mean over directions. That and the figures below may be far off, and count as no values. In our tests, crystals that were too anharmonic mostly came out at 0.4 to 0.9 times their measured conductivities, but CuI at 4 times. The force constants were fitted to the forces in 70 randomly displaced supercells, with Born charges found by perturbation theory with r²SCAN.", "By direction, the solution came to 2.07 W/(m K) along a, 2.45 along b and 2.34 along c, and its principal values are 2.06, 2.43 and 2.45. The lowest lies 4° from a.", "The heat capacity is 2.42 MJ/(m³ K). In displacements as large as classical thermal motion's, the cubic forces are 17% of the harmonic ones. The strongest bonds set that figure, which says little of a loosely held atom. Over all the modes, most of which carry little heat, the phonons' widths are on average 14.0% of their frequencies, and would be 4.7% without four-phonon scattering. Four-phonon collisions make 43% of the scattering of those that carry the heat.", "Half of the heat is carried by phonons below 216 cm⁻¹, and nine tenths below 666, in a spectrum that reaches 1253 and whose widest gap runs from 832 to 1078. Half is carried by free paths of over 0.89 nm, in modes that hold 11% of the heat capacity. Half is carried by phonons that are faster than 3.6 km/s, and half by those that live longer than 0.26 ps. These medians follow whichever modes still carry the heat, so more scattering can raise them.", "By frequency, in steps of 100 cm⁻¹ from zero, the shares of the heat are 26, 21, 18, 8, 3, 9, 9 and 4%, with 1% above 800. By branch, counted from the lowest at each wavevector, the first 6 carry 3, 3, 9, 3, 4 and 6%, and the other 66 together 73%.", "These are the 8 modes with the largest shares of the heat on this mesh of 275 wavevectors, each with its number of equivalent wavevectors, its frequency, speed and lifetime, and their joint share: branch 3 at q = (0, 0, 1/5), ×2, 29 cm⁻¹, 3.1 km/s, 6.6 ps, 1.1%; branch 3 at q = (1/5, 0, 0), ×2, 47 cm⁻¹, 5.1 km/s, 2.2 ps, 1.0%; branch 3 at q = (0, 1/11, 0), ×2, 29 cm⁻¹, 4.7 km/s, 1.6 ps, 0.4%; branch 6 at q = (1/5, 2/11, −2/5), ×4, 94 cm⁻¹, 5.8 km/s, 0.57 ps, 0.4%; branch 3 at q = (2/5, 2/11, −1/5), ×4, 77 cm⁻¹, 5.6 km/s, 0.54 ps, 0.4%; branch 3 at q = (2/5, 2/11, 0), ×4, 79 cm⁻¹, 5.4 km/s, 0.57 ps, 0.3%; branch 3 at q = (2/5, 3/11, −1/5), ×4, 59 cm⁻¹, 5.5 km/s, 0.55 ps, 0.3%; branch 5 at q = (2/5, 5/11, −3/5), ×4, 81 cm⁻¹, 7.0 km/s, 0.34 ps, 0.3%. The modes nearest Γ also stand for the longer waves that the mesh misses, so their shares, and those of the lowest frequencies, depend on the mesh. The four-phonon rates are sampled at random, so the lifetime and share of a mode that is scattered mostly that way can be far off.", "It would be 68% higher without four-phonon scattering, the same with one isotope of each element, and 1% lower by relaxation times, which treat every collision as resisting the flow. Tunnelling between modes gives 57% of it, or 1.3 W/(m K), which is left out of the shares of the heat above. In grains of 100 nm, whose walls scatter every phonon, it is 2.30 W/(m K), or 100% as much. Of the heat in those grains, tunnelling aside, half is carried below 217 cm⁻¹ and nine tenths below 666, and the lowest three branches carry 14%. With the bulk crystal's tunnelling, the conductivity within such a grain is 2.05 W/(m K) along a, 2.43 along b and 2.33 along c. Tunnelling isn't calculated again for the mean values without four-phonon scattering, with one isotope of each element and in grains, but is held at 1.3 W/(m K).", "By the fitted force constants, the lowest optical mode at Γ is 38 cm⁻¹, with 86% of its kinetic energy on O (40% on O4 and 29% on O3) and 14% on Si (12% on Si1); and the lowest mode of the waves that double the cell, at q = (1/2, 0, 0), is 26 cm⁻¹, with 73% of its kinetic energy on O (58% on O4) and 27% on Si (18% on Si2). Under 40 cm⁻¹ the fit can be off by tens of cm⁻¹, and can hide a weak instability.", "At 600 K its phonons are strongly damped. Heat then also shifts their frequencies, which is left out, and can change the value by a third or more. The widths and the four-phonon share may be too high, and the conductivity too low, since the crystal has stiff bonds, with phonons up to 1253 cm⁻¹, and where such bonds swing, as in a molecular ion, this method can overstate four-phonon scattering.", "A separate calculation of its harmonic spectrum, by frozen waves, found no imaginary mode at its own wavevectors.", "The remaining notes are on the crystal's structure and ground state.", "The crystal lies 8 meV per atom above another structure of this formula, a measured one (COD 9005017) in space group P3_221."]}, "run_times": {"this_property": ["Drawing of randomly displaced supercells: 3 s on 4 vCPUs (AMD EPYC).", "r²SCAN single point, 74 runs: from 7 s (72 atoms, 4 k-points) to 25 s (72 atoms, 2×2×2 k-mesh) on 16 vCPUs, summing to 16 min.", "r²SCAN DFPT permittivity and Born charges with their ground state (24 atoms, 32 k-points, further k-points of its own for the field's response): 19 s on 16 vCPUs (AMD EPYC).", "phono3py and FourPhonon, phonon Boltzmann transport with three-phonon scattering and randomly sampled four-phonon processes, after a fit of force constants to given forces (24 atoms, 275 three-phonon q-points): 5.9 min on 16 vCPUs (AMD EPYC).", "Together these used 5.8 vCPU-hours."]}}